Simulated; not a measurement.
{"formula": "CoSbAsO6", "space_group": "P-31c", "property": "infrared spectrum", "method": {"name": "r²SCAN+U (U = 2.3 eV on Co), from the harmonic vibrations at Γ and the Born charges, with those charges from Berry phases, and with the electronic permittivity in HSE06", "program": "dft", "known_error": "In our tests of r²SCAN on 200 measured infrared and Raman lines of 41 crystals, half of the frequencies were within 1.6% and nine in ten within 7%, soft ones worst, but no intensity was compared with a measurement; none of those tests was on a magnet."}, "notes": ["In our tests HSE06's electronic permittivity was 5% below the measured one in MnO, and 7 to 25% below PBEsol+U's in four oxides.", "By symmetry, the optical modes are 3A1g + 8Eg, seen in Raman spectra alone; 5A2u + 9Eu, seen in infrared spectra alone; and 4A1u + 5A2g, seen in neither.", "Only a few kinds of bond are examined in naming a mode's motion, so it may also stretch others.", "The lines are at their harmonic, transverse frequencies. Stability away from Γ wasn't calculated. Intensities are areas, averaged over directions and for a mole of the formula as it's written. A relative one has the largest as 100, and is null where symmetry forbids the line. Brackets give the direction of the field that is absorbed. Only the main shares of the kinetic energy are given.", "The values leave out spin–orbit coupling.", "The remaining notes are on the crystal's structure and ground state.", "In our tests on oxides, the gap in r²SCAN with a U missed measured ones by 0.5 eV on average, and was about as often too wide as too narrow.", "r²SCAN+U can choose the wrong magnetic order, or give one to a crystal that really has none."], "structure": {"cell": {"a": 5, "c": 8.946}, "sites": [["Co", "2b", 0, 0, 0], ["Sb", "2c", "1/3", "2/3", 0.25], ["As", "2d", "2/3", "1/3", 0.25], ["O", "12i", 0.0215, 0.3685, 0.6346]], "relaxed_in": "r²SCAN+U (U = 2.3 eV on Co)", "starting_structure": "a calculated one from the Alexandria database"}, "values": {"infrared_active_lines": 14, "strongest_line_cm-1": 538, "its_intensity_km_per_mol": 2564, "total_intensity_km_per_mol": 5946, "highest_polar_longitudinal_frequency_cm-1": 745, "lines": [{"frequency_cm-1": 82, "symmetry": "Eg", "relative_intensity": null, "raman_active": true, "kinetic_energy": "Sb 45%, O 30%, As 26%"}, {"frequency_cm-1": 128, "symmetry": "A2g", "relative_intensity": null, "raman_active": false, "kinetic_energy": "Sb 88%"}, {"frequency_cm-1": 162, "symmetry": "A2u (∥ c)", "relative_intensity": 2, "raman_active": false, "kinetic_energy": "As 41%, Sb 32%, O 18%"}, {"frequency_cm-1": 165, "symmetry": "A2u (∥ c)", "relative_intensity": 7, "raman_active": false, "kinetic_energy": "Co 71%, Sb 20%"}, {"frequency_cm-1": 169, "symmetry": "Eu (⊥ c)", "relative_intensity": 0, "raman_active": false, "kinetic_energy": "Co 96%"}, {"frequency_cm-1": 171, "symmetry": "A2g", "relative_intensity": null, "raman_active": false, "kinetic_energy": "As 75%, O 24%"}, {"frequency_cm-1": 193, "symmetry": "Eu (⊥ c)", "relative_intensity": 5, "raman_active": false, "kinetic_energy": "Co 82%"}, {"frequency_cm-1": 207, "symmetry": "A1u", "relative_intensity": null, "raman_active": false, "kinetic_energy": "Co 99%"}, {"frequency_cm-1": 250, "symmetry": "Eu (⊥ c)", "relative_intensity": 2, "raman_active": false, "kinetic_energy": "O 93%"}, {"frequency_cm-1": 297, "symmetry": "Eg", "relative_intensity": null, "raman_active": true, "kinetic_energy": "O 83%"}, {"frequency_cm-1": 322, "symmetry": "A2u (∥ c)", "relative_intensity": 0, "raman_active": false, "kinetic_energy": "O 83%"}, {"frequency_cm-1": 341, "symmetry": "Eu (⊥ c)", "relative_intensity": 42, "raman_active": false, "kinetic_energy": "O 68%, Sb 30%"}, {"frequency_cm-1": 354, "symmetry": "A2g", "relative_intensity": null, "raman_active": false, "kinetic_energy": "O 93%"}, {"frequency_cm-1": 360, "symmetry": "Eg", "relative_intensity": null, "raman_active": true, "kinetic_energy": "O 62%, Sb 33%"}, {"frequency_cm-1": 384, "symmetry": "Eu (⊥ c)", "relative_intensity": 17, "raman_active": false, "kinetic_energy": "As 59%, O 26%"}, {"frequency_cm-1": 393, "symmetry": "Eg", "relative_intensity": null, "raman_active": true, "kinetic_energy": "As 52%, O 42%"}, {"frequency_cm-1": 396, "symmetry": "A1u", "relative_intensity": null, "raman_active": false, "kinetic_energy": "O 100%"}, {"frequency_cm-1": 426, "symmetry": "A1g", "relative_intensity": null, "raman_active": true, "kinetic_energy": "O 100%"}, {"frequency_cm-1": 506, "symmetry": "Eg", "relative_intensity": null, "raman_active": true, "kinetic_energy": "O 99%", "motion": "stretches As–O"}, {"frequency_cm-1": 515, "symmetry": "Eu (⊥ c)", "relative_intensity": 6, "raman_active": false, "kinetic_energy": "O 98%", "motion": "stretches As–O"}, {"frequency_cm-1": 538, "symmetry": "Eu (⊥ c)", "relative_intensity": 100, "raman_active": false, "kinetic_energy": "O 86%", "motion": "stretches As–O"}, {"frequency_cm-1": 555, "symmetry": "Eg", "relative_intensity": null, "raman_active": true, "kinetic_energy": "O 89%"}, {"frequency_cm-1": 567, "symmetry": "A2u (∥ c)", "relative_intensity": 39, "raman_active": false, "kinetic_energy": "O 72%, As 22%", "motion": "stretches As–O"}, {"frequency_cm-1": 576, "symmetry": "Eg", "relative_intensity": null, "raman_active": true, "kinetic_energy": "O 99%"}, {"frequency_cm-1": 599, "symmetry": "Eu (⊥ c)", "relative_intensity": 2, "raman_active": false, "kinetic_energy": "O 100%"}, {"frequency_cm-1": 600, "symmetry": "A2g", "relative_intensity": null, "raman_active": false, "kinetic_energy": "O 95%", "motion": "stretches As–O"}, {"frequency_cm-1": 638, "symmetry": "A2u (∥ c)", "relative_intensity": 6, "raman_active": false, "kinetic_energy": "O 93%"}, {"frequency_cm-1": 670, "symmetry": "A1g", "relative_intensity": null, "raman_active": true, "kinetic_energy": "O 100%", "motion": "stretches As–O"}, {"frequency_cm-1": 675, "symmetry": "A1u", "relative_intensity": null, "raman_active": false, "kinetic_energy": "O 99%", "motion": "stretches As–O"}, {"frequency_cm-1": 691, "symmetry": "A1u", "relative_intensity": null, "raman_active": false, "kinetic_energy": "O 100%"}, {"frequency_cm-1": 691, "symmetry": "A1g", "relative_intensity": null, "raman_active": true, "kinetic_energy": "O 100%"}, {"frequency_cm-1": 692, "symmetry": "Eg", "relative_intensity": null, "raman_active": true, "kinetic_energy": "O 96%"}, {"frequency_cm-1": 708, "symmetry": "Eu (⊥ c)", "relative_intensity": 3, "raman_active": false, "kinetic_energy": "O 97%"}, {"frequency_cm-1": 730, "symmetry": "A2g", "relative_intensity": null, "raman_active": false, "kinetic_energy": "O 76%"}]}, "ground_state": {"method": "r²SCAN+U", "program": "dft", "energy_above_hull_meV_per_atom": 55, "magnetic_order": "antiferromagnetic"}, "notes_on_the_results": {"notes": ["The Born charges, as means over directions and each element's atoms, are 2.52 for Co, 4.51 for Sb, 4.45 for As and −1.91 for O. A line's dipole needn't follow from the mean Born charges, since their principal values run from 3.39 to 5.07 for Sb, from 3.34 to 5.01 for As and from −2.41 to −1.18 for O."]}, "run_times": {"this_property": ["r²SCAN+U finite-difference Γ-point phonons with their ground state (18 atoms, 75 k-points, spin-polarised): 6.7 min on 16 vCPUs (Intel Xeon).", "r²SCAN+U single point with Berry-phase polarisation, 10 runs (18 atoms, 144 k-points, spin-polarised): 12 to 55 s each on 16 vCPUs, summing to 6.2 min.", "HSE06 single point (18 atoms, 32 k-points, spin-polarised): 87 s on 16 vCPUs (Intel Xeon).", "HSE06 DFPT permittivity and Born charges with their ground state (18 atoms, 32 k-points, further k-points of its own for the field's response, spin-polarised): 7.7 min on 32 vCPUs (Intel Xeon).", "Together these used 7.9 vCPU-hours."]}}